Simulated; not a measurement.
{"formula": "Ta2RuB2", "space_group": "P4/mnc", "property": "relaxed structure and formation energy", "method": {"name": "r²SCAN", "program": "dft", "known_error": "On alloys and other crystals with few anions or none in our tests, it missed measured formation enthalpies by 0.05 eV per atom and volumes by 1.5% on average. Its competing phases and elements may have used any of our builds. Put on one zero, their energies agreed within 0.13 meV per atom in nine of ten, but about one magnetic run in fifty ended in another state."}, "notes": ["A learned potential took the relaxation's first steps, and DFT finished it. No distortion of lower symmetry was looked for, except any that an order of spins or orbitals brings, so the crystal may be unstable against one.", "The values with spin–orbit coupling rest on a further run, with no atom moved. All the others leave it out.", "The hull is built from a list of measured and predicted phases of these elements, in the same method. Most of those were relaxed by a learned potential and then loosely by DFT, which in a few left the potential's cell as it was.", "In our tests the cohesive energies of 22 transition metals missed by 0.4 eV per atom on average, and a compound carries its elements' errors in proportion.", "The states at the Fermi level are averaged over about 0.1 eV.", "The formation energy is relative to bcc Ta, hcp Ru and α-rhombohedral B.", "Our list of phases has no other structure of this formula, so none was compared."], "values": {"formation_energy_eV_per_atom": -0.734, "energy_above_hull_meV_per_atom": 31, "cohesive_energy_eV_per_atom": 7.65, "band_gap_eV": 0.0, "states_at_fermi_level_per_eV_per_atom": 0.44, "unenhanced_sommerfeld_coefficient_mJ_per_K2_per_mol_of_atoms": 1.04, "density_g_per_cm3": 13.69, "volume_Å3_per_atom": 11.76, "magnetic_order": "none", "formation_energy_with_spin_orbit_eV_per_atom": -0.736, "band_gap_with_spin_orbit_eV": 0.0, "states_at_fermi_level_with_spin_orbit_per_eV_per_atom": 0.43, "dimensions_of_bonding": 3, "is_polar": false, "nearest_neighbours_Å": {"B–B": 1.88, "Ru–B": 2.38, "Ta–B": 2.4}, "neighbours": {"Ta": "6 B (2 at 2.40, 2 at 2.44 and 2 at 2.47 Å), 4 Ru (2 at 2.71 and 2 at 2.82 Å) and 7 Ta at 2.94 to 3.41 Å", "Ru": "4 B at 2.38 Å, 8 Ta (4 at 2.71 and 4 at 2.82 Å) and 1 Ru at 3.02 Å", "B": "1 B at 1.88 Å, 2 Ru at 2.38 Å and 6 Ta (2 at 2.40, 2 at 2.44 and 2 at 2.47 Å)"}, "lowest_mixture_of_other_formulas": [{"formula": "TaRuB", "space_group": "Pbam", "share_of_atoms": 0.6, "formation_energy_eV_per_atom": -0.685, "structure_is_from": "the Materials Project"}, {"formula": "TaB", "space_group": "Cmcm", "share_of_atoms": 0.4, "formation_energy_eV_per_atom": -0.884, "structure_is_from": "the Materials Project"}], "energy_above_that_mixture_meV_per_atom": 31}, "structure": {"cell": {"a": 5.879, "c": 6.804}, "sites": [["Ta", "8h", 0.1665, 0.3139, 0], ["Ru", "4e", 0, 0, 0.2777], ["B", "8g", 0.1132, 0.6132, 0.25]], "relaxed_in": "r²SCAN", "before_relaxation": {"source": "a calculated one from the Open Quantum Materials Database", "space_group": "P4/mnc", "cell": {"a": 5.91, "c": 6.829}, "sites": [["Ta", "8h", 0.1668, 0.3135, 0], ["Ru", "4e", 0, 0, 0.2775], ["B", "8g", 0.1125, 0.6125, 0.25]]}}, "notes_on_the_results": {"notes": ["The relaxed crystal is itself among the listed phases, one built by analogy with a form of Ta₂OsB₂.", "No lower state came from starting with parallel or opposed spins."]}, "run_times": {"relaxation_and_ground_state": ["The learned potential PET-MAD, first guess at the structure, which DFT may not use (20 atoms): 12 s on 4 vCPUs (AMD EPYC).", "r²SCAN single point, 7 runs (20 atoms): from 15 s (150 k-points, light settings) to 51 s (150 k-points, spin-polarised, light settings) on 4 vCPUs (Intel Xeon), summing to 3.1 min.", "r²SCAN single point, 4 runs: from 16 s (20 atoms, 150 k-points, spin-polarised, light settings) to 49 s (40 atoms, 75 k-points, spin-polarised, light settings) on 16 vCPUs, summing to 1.8 min.", "r²SCAN relaxation (20 atoms, 192 k-points, 6 steps): 12 s on 16 vCPUs (Intel Xeon).", "r²SCAN single point with band energies (20 atoms, 192 k-points, bands at 100 k-points): 14 s on 16 vCPUs (Intel Xeon).", "r²SCAN single point with density of states (20 atoms, 5×5×5 k-mesh, 10×10×10 k-mesh for the density of states): 14 s on 16 vCPUs (Intel Xeon).", "r²SCAN+SOC single point with density of states (20 atoms, 5×5×5 k-mesh, 10×10×10 k-mesh for the density of states): 55 s on 16 vCPUs (Intel Xeon).", "Together these used 67 vCPU-minutes."]}}